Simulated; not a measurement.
{"formula": "Sr4Pd", "space_group": "I4/mmm", "property": "relaxed structure and formation energy", "method": {"name": "r²SCAN+rVV10", "program": "dft", "known_error": "On layered crystals in our tests, it missed measured formation enthalpies by 0.08 eV per atom and volumes by 1.9% on average. Its competing phases and elements may have used one too. Put on one zero, their energies agreed within 0.13 meV per atom in nine of ten, but about one magnetic run in fifty ended in another state."}, "notes": ["A learned potential took the relaxation's first steps, and DFT finished it. No distortion of lower symmetry was looked for, except any that an order of spins or orbitals brings, so the crystal may be unstable against one.", "The hull is built from a list of measured and predicted phases of these elements, in the same method. Most of those were relaxed by a learned potential and then loosely by DFT, which in a few left the potential's cell as it was.", "In our tests the cohesive energies of 22 transition metals missed by 0.4 eV per atom on average, and a compound carries its elements' errors in proportion.", "The states at the Fermi level are averaged over about 0.1 eV.", "A label such as Sr1 counts that element's sites, in the structure's order."], "caution": "Some of these results are doubtful; see the notes after them.", "structure": {"cell": {"a": 6.069, "c": 12.283}, "sites": [["Sr", "4c", 0, 0.5, 0], ["Sr", "4e", 0, 0, 0.243], ["Pd", "2a", 0, 0, 0]], "relaxed_in": "r²SCAN+rVV10", "before_relaxation": {"source": "a calculated one from the Open Quantum Materials Database", "space_group": "I4/mmm", "cell": {"a": 6.067, "c": 12.233}, "sites": [["Sr", "4c", 0, 0.5, 0], ["Sr", "4e", 0, 0, 0.2456], ["Pd", "2a", 0, 0, 0]]}}, "values": {"formation_energy_eV_per_atom": -0.269, "energy_above_hull_meV_per_atom": 7, "cohesive_energy_eV_per_atom": 2.71, "band_gap_eV": 0.0, "states_at_fermi_level_per_eV_per_atom": 0.72, "unenhanced_sommerfeld_coefficient_mJ_per_K2_per_mol_of_atoms": 1.71, "density_g_per_cm3": 3.35, "volume_Å3_per_atom": 45.24, "magnetic_order": "none", "dimensions_of_bonding": 2, "is_polar": false, "nearest_neighbours_Å": {"Sr–Pd": 2.98}, "neighbours": {"Sr1": "2 Pd at 3.03 Å (180° apart)", "Sr2": "1 Pd at 2.98 Å", "Pd": "6 Sr (2 at 2.98 and 4 at 3.03 Å) [octahedron]"}, "lowest_mixture_of_other_formulas": [{"formula": "Sr6Pd", "space_group": "Pnma", "share_of_atoms": 0.636, "formation_energy_eV_per_atom": -0.204, "structure_is_from": "Alexandria"}, {"formula": "Sr7Pd3", "space_group": "Pnma", "share_of_atoms": 0.364, "formation_energy_eV_per_atom": -0.401, "structure_is_by_analogy": true}], "energy_above_that_mixture_meV_per_atom": 7}, "notes_on_the_results": {"notes": ["The strongest bonds, judged by their lengths, form layers, and the shortest contact between those is Sr–Sr at 4.30 Å.", "The formation energy is relative to fcc Sr (ferromagnetic in r²SCAN+rVV10, unlike the real metal; the moments lower it by about 8 meV per atom) and fcc Pd (ferromagnetic in r²SCAN+rVV10, unlike the real metal; the moments lower it by about 10 meV per atom).", "Learned potentials relaxed some other structures of this formula and put them higher, and DFT didn't calculate them. The nearest is in space group Fd-3m, and is estimated to lie about 280 meV per atom higher.", "The relaxed crystal is itself among the listed phases, one from OQMD.", "No moments survive from a start with parallel spins.", "The Sr–Sr contact of 4.30 Å isn't counted as a bond, but is at most 5% longer than the bonds in Sr metal, so the crystal's bonding may well be three-dimensional after all."]}, "run_times": {"relaxation_and_ground_state": ["The learned potential PET-MAD, first guess at the structure, which DFT may not use (5 atoms): 12 s on 4 vCPUs (AMD EPYC).", "r²SCAN+rVV10 single point, 3 runs (5 atoms): from 12 s (147 k-points, light settings) to 21 s (147 k-points, spin-polarised, light settings) on 4 vCPUs (AMD EPYC), summing to 54 s.", "r²SCAN+rVV10 relaxation (5 atoms, 200 k-points, 4 steps): 24 s on 4 vCPUs (AMD EPYC).", "r²SCAN+rVV10 relaxation (5 atoms, 392 k-points, 4 steps): 11 s on 16 vCPUs (AMD EPYC).", "r²SCAN+rVV10 single point with band energies (5 atoms, 200 k-points, bands at 112 k-points): 37 s on 4 vCPUs (AMD EPYC).", "Together these used 11 vCPU-minutes."]}}